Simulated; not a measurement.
{"formula": "CaCuGe3", "space_group": "I4mm", "property": "orbital make-up of the electronic states", "method": {"name": "r²SCAN, with Löwdin's projections of the states", "program": "our DFT code", "known_error": "In our tests on 61 crystals, our DFT code and VASP agreed within 0.05 eV on a centre and 1 point on a share nine times in ten, but another choice of orbitals often changes a share by 10 to 60% of itself, and typically moves a centre by 0.1 eV, or by 0.3 for an early metal's d and 0.7 for a metal's p."}, "notes": ["Our DFT code projects the states on free atoms' orbitals, made orthogonal by Löwdin's method, and our own script averages over energy, so counts and shares are approximate.", "A shell's centre is the mean energy of the middle 80% of its filled states, over all its element's atoms, and its marks are the means around their 10% and 90% points. Its count includes its share of the bonds, so a formally empty shell has one too.", "Energies are from the Fermi level, and states are counted down to −12 eV, or −17 for Ge 4s and Ge 4p. A shell may have gaps between its marks, so its centre is a mean and needn't be a level. Weight in a distant band can pull a mark far out, and the centre too.", "Densities of states are of both spins, and are converged to about 5%, except beside narrow peaks and in dips. Those at the Fermi level are averaged over about 0.1 eV, so beside a steep edge they take in its tail.", "The rest of the states lies in shells that aren't named, such as most elements' outer s, or in no orbital, as between the atoms. Most metals' empty p shells aren't projected on, so their neighbours' counts and shares take in part of that weight.", "The empty d shell of Ca is projected on for the shares, and not for the counts.", "The d shell of Ca is wide enough to take in part of the neighbours' states, so its weight at the Fermi level can be too high."], "caution": "The crystal's structure or ground state is in some doubt; see the notes after the results.", "structure": {"cell": {"a": 4.385, "c": 9.901}, "sites": [["Ca", "2a", 0, 0, 0], ["Cu", "2a", 0, 0, 0.358], ["Ge", "2a", 0, 0, 0.5971], ["Ge", "4b", 0, 0.5, 0.2465]], "relaxed_in": "r²SCAN", "starting_structure": "a calculated one from the Open Quantum Materials Database"}, "values": {"filled_shells": {"Cu 3d": {"electrons_per_atom": 9.7, "centre_eV": -4.04, "lower_mark_eV": -4.8, "upper_mark_eV": -2.9}, "Ge 4s": {"electrons_per_atom": 1.6, "centre_eV": -8.6, "lower_mark_eV": -12.0, "upper_mark_eV": -2.6}, "Ge 4p": {"electrons_per_atom": 3.0, "centre_eV": -3.75, "lower_mark_eV": -8.8, "upper_mark_eV": -0.9}}, "states_at_the_fermi_level_per_eV_per_atom": 0.22, "mean_states_per_eV_per_atom_in_ranges_from_the_fermi_level": {"−1.5 to 0 eV": 0.29, "−0.3 to 0 eV": 0.2, "0 to 0.3 eV": 0.22, "0 to 1.5 eV": 0.38}, "shares_at_the_fermi_level_percent": {"Ge 4p": 62, "Ge 4s": 12, "Ca 3d": 11, "Cu 3d": 6, "the rest": 9}, "states_at_the_fermi_level_per_eV_per_atom_of_its_element": {"Ca 3d": 0.12, "Cu 3d": 0.069, "Ge 4s": 0.045, "Ge 4p": 0.23}}, "ground_state": {"method": "r²SCAN", "program": "our DFT code", "energy_above_hull_meV_per_atom": 94, "magnetic_order": "none"}, "notes_on_the_results": {"notes": ["Within 1.5 eV of the Fermi level the density of states, per eV and atom and averaged over about 0.1 eV, is highest (0.68) at +1.15 eV. Within 1.5 eV of the Fermi level it is lowest (0.20) at −0.10 eV.", "The remaining notes are on the crystal's structure and ground state.", "Another structure of this formula, one from Alexandria in space group P2/m, lies 33 meV per atom below the crystal."]}, "run_times": {"this_property": ["Our DFT code, r²SCAN single point with density of states, 2 runs (5 atoms, 9×9×9 k-mesh, 16×16×16 k-mesh for the density of states): 94 to 95 s each on 4 vCPUs (Intel Xeon).", "Of these, the runs added for the analysis of the shells (methods run: r²SCAN) used 6.3 vCPU-minutes.", "Of these, the runs added for the analysis of the Fermi level (methods run: r²SCAN) used 6.3 vCPU-minutes.", "A calculation may also rest on runs that weren't added for it."]}}